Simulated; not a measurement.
{"formula": "InTa5S8", "space_group": "C2/m", "property": "electric field gradients and quadrupole couplings", "method": {"name": "r²SCAN", "program": "dft", "known_error": "In our tests on 74 crystals, 83 quadrupole couplings of various elements lay typically 10% from the measured ones, and within 25% four times in five, though small ones can be far off."}, "notes": ["The gradients are for atoms at rest. Vzz is the tensor's principal value of largest size. A coupling is the size of eQVzz/h, for the isotope's tabulated quadrupole moment Q (Stone, IAEA, INDC(NDS)-0833, 2021). A site's number counts its element's sites in the structure's order.", "Spin–orbit coupling is left out, which can move the gradients at and beside In and Ta. In our tests it moved some heavy elements' by next to nothing, and Bi's in Bi₂Se₃ by over half."], "values": {"sites": {"In": {"Vzz_1e21_V_per_m2": 5.82, "asymmetry": 0.08, "Vzz_axis": "at 85° to its shortest bond (to S)", "isotope": "115In", "quadrupole_coupling_size_MHz": 109, "highest_NQR_line_MHz": 18.1}, "Ta1": {"Vzz_1e21_V_per_m2": -14.6, "asymmetry": 0.05, "isotope": "181Ta", "quadrupole_coupling_size_MHz": 1119, "highest_NQR_line_MHz": 240}, "Ta2": {"Vzz_1e21_V_per_m2": 3.22, "asymmetry": 0.7, "isotope": "181Ta", "quadrupole_coupling_size_MHz": 247, "highest_NQR_line_MHz": 50.2}, "Ta3": {"Vzz_1e21_V_per_m2": -12.1, "asymmetry": 0.45, "isotope": "181Ta", "quadrupole_coupling_size_MHz": 930, "highest_NQR_line_MHz": 195}, "S1": {"Vzz_1e21_V_per_m2": -3.28, "asymmetry": 0.48, "isotope": "33S", "quadrupole_coupling_size_MHz": 5.5, "highest_NQR_line_MHz": 2.86}, "S2": {"Vzz_1e21_V_per_m2": -2.9, "asymmetry": 0.38, "isotope": "33S", "quadrupole_coupling_size_MHz": 4.87, "highest_NQR_line_MHz": 2.49}, "S3": {"Vzz_1e21_V_per_m2": -0.99, "asymmetry": 0.07, "isotope": "33S", "quadrupole_coupling_size_MHz": 1.66, "highest_NQR_line_MHz": 0.832}, "S4": {"Vzz_1e21_V_per_m2": -3.21, "asymmetry": 0.24, "isotope": "33S", "quadrupole_coupling_size_MHz": 5.38, "highest_NQR_line_MHz": 2.72}}}, "structure": {"cell": {"a": 17.757, "b": 3.331, "c": 9.334, "beta": 106.26}, "sites": [["In", "2a", 0, 0, 0], ["Ta", "2d", 0, 0.5, 0.5], ["Ta", "4i", 0.1805, 0, 0.5006], ["Ta", "4i", 0.2121, 0, 0.8726], ["S", "4i", 0.083, 0, 0.6645], ["S", "4i", 0.2506, 0, 0.3086], ["S", "4i", 0.3517, 0, 0.0066], ["S", "4i", 0.4121, 0, 0.664]], "relaxed_in": "r²SCAN", "starting_structure": "a calculated one from the Alexandria database"}, "ground_state": {"method": "r²SCAN", "program": "dft", "energy_above_hull_meV_per_atom": 91, "magnetic_order": "none"}, "notes_on_the_results": {"notes": ["By Löwdin's projections, In's p orbital along the axis of Vzz holds 0.27 electrons, and the two across it 0.38 each on average. These counts move charge from anions to cations, so they compare only between sites with like neighbours, and to about 0.03 electron. In our tests an imbalance of under 0.2 electron followed the gradient poorly.", "At Ta1, Ta2, Ta3, S1, S2, S3 and S4, a coarser mesh of k-points may change the gradient by up to a quarter, or by 0.04 × 10²¹ V/m² where it is small."]}, "run_times": {"this_property": ["r²SCAN single point with electric field gradients, 2 runs (14 atoms): 14 s (784 k-points) and 15 s (400 k-points) on 16 vCPUs.", "r²SCAN single point (14 atoms, 400 k-points): 11 s on 16 vCPUs (AMD EPYC).", "Together these used 11 vCPU-minutes."]}}